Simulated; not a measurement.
{"formula": "Ta2MoCo", "space_group": "Fm-3m", "property": "orbital make-up of the electronic states", "method": {"name": "r²SCAN, with Löwdin's projections of the states", "program": "our DFT code", "known_error": "In our tests on 61 crystals, our DFT code and VASP agreed within 0.05 eV on a centre and 1 point on a share nine times in ten, but another choice of orbitals often changes a share by 10 to 60% of itself, and typically moves a centre by 0.1 eV, or by 0.3 for an early metal's d and 0.7 for a metal's p."}, "notes": ["Our DFT code projects the states on free atoms' orbitals, made orthogonal by Löwdin's method, and our own script averages over energy, so counts and shares are approximate.", "A shell's centre is the mean energy of the middle 80% of its filled states, over all its element's atoms, and its marks are the means around their 10% and 90% points. Its count includes its share of the bonds, so a formally empty shell has one too.", "Energies are from the Fermi level, and states are counted down to −12 eV, or −17 for Ta 5d and Mo 4d. A shell may have gaps between its marks, so its centre is a mean and needn't be a level. Weight in a distant band can pull a mark far out, and the centre too.", "Densities of states are of both spins, and are converged to about 5%, except beside narrow peaks and in dips. Those at the Fermi level are averaged over about 0.1 eV, so beside a steep edge they take in its tail.", "The rest of the states lies in shells that aren't named, such as most elements' outer s, or in no orbital, as between the atoms. Most metals' empty p shells aren't projected on, so their neighbours' counts and shares take in part of that weight.", "These states are calculated without spin–orbit coupling, which would split Ta 5d.", "The remaining notes are on the crystal's structure and ground state.", "r²SCAN puts the magnetic metals Cr, Fe and Co too low in energy beside many of their compounds, so one that has been made can seem unstable, most of all where that element is among its competing phases.", "r²SCAN can give a metal moments that are too large, or that the real one lacks, and can choose the wrong order."], "structure": {"cell": {"a": 6.295}, "sites": [["Ta", "8c", 0.25, 0.25, 0.25], ["Mo", "4a", 0, 0, 0], ["Co", "4b", 0.5, 0.5, 0.5]], "relaxed_in": "r²SCAN", "starting_structure": "a calculated one from the Alexandria database"}, "values": {"filled_shells": {"Ta 5d": {"electrons_per_atom": 3.9, "centre_eV": -2.62, "lower_mark_eV": -4.7, "upper_mark_eV": -0.8}, "Mo 4d": {"electrons_per_atom": 5.5, "centre_eV": -2.36, "lower_mark_eV": -4.5, "upper_mark_eV": -0.9}, "Co 3d": {"electrons_per_atom": 7.7, "centre_eV": -2.49, "lower_mark_eV": -4.0, "upper_mark_eV": -1.0}}, "states_at_the_fermi_level_per_eV_per_atom": 0.57, "mean_states_per_eV_per_atom_in_ranges_from_the_fermi_level": {"−1.5 to 0 eV": 0.91, "−0.3 to 0 eV": 0.53, "0 to 0.3 eV": 0.6, "0 to 1.5 eV": 0.73}, "shares_at_the_fermi_level_percent": {"Ta 5d": 49, "Mo 4d": 18, "Co 3d": 13, "the rest": 21}, "states_at_the_fermi_level_per_eV_per_atom_of_its_element": {"Ta 5d": 0.56, "Mo 4d": 0.4, "Co 3d": 0.29}}, "ground_state": {"method": "r²SCAN", "program": "our DFT code", "energy_above_hull_meV_per_atom": 56, "magnetic_order": "ferromagnetic"}, "notes_on_the_results": {"notes": ["Within 1.5 eV of the Fermi level the density of states, per eV and atom and averaged over about 0.1 eV, is highest (1.55) at the lower end of that range. Within 1.5 eV of the Fermi level it is lowest (0.29) at +0.70 eV."]}, "run_times": {"this_property": ["Our DFT code, r²SCAN single point with density of states (4 atoms, 10×10×10 k-mesh, 18×18×18 k-mesh for the density of states, spin-polarised): 93 s on 4 vCPUs (Intel Xeon)."]}}